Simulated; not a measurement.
{"formula": "Ge2ON2", "space_group": "Cmc2_1", "property": "electric field gradients and quadrupole couplings", "method": {"name": "r²SCAN", "program": "dft", "known_error": "In our tests on 74 crystals, 83 quadrupole couplings of various elements lay typically 10% from the measured ones, and within 25% four times in five, though small ones can be far off."}, "notes": ["The gradients are for atoms at rest. Vzz is the tensor's principal value of largest size. A coupling is the size of eQVzz/h, for the isotope's tabulated quadrupole moment Q (Stone, IAEA, INDC(NDS)-0833, 2021). A site's number counts its element's sites in the structure's order.", "The remaining notes are on the crystal's structure and ground state.", "A crystal with this formula and space group has been made, but this one began from another, predicted structure, and needn't have the same arrangement of atoms.", "The gap in r²SCAN is typically 20 to 30% too narrow, by our tests."], "caution": "The crystal's structure or ground state is in some doubt; see the notes after the results.", "structure": {"cell": {"a": 3.063, "b": 17.633, "c": 4.84}, "sites": [["Ge", "4a", 0, 0.0574, 0], ["Ge", "4a", 0, 0.2912, 0.3066], ["O", "4a", 0, 0.0337, 0.3534], ["N", "4a", 0, 0.227, 0.6127], ["N", "4a", 0, 0.3901, 0.4238]], "relaxed_in": "r²SCAN", "starting_structure": "a calculated one from the Alexandria database"}, "values": {"sites": {"Ge1": {"Vzz_1e21_V_per_m2": 3.4, "asymmetry": 0.73, "isotope": "73Ge", "quadrupole_coupling_size_MHz": 16.1, "highest_NQR_line_MHz": 2.57}, "Ge2": {"Vzz_1e21_V_per_m2": 2.5, "asymmetry": 0.52, "isotope": "73Ge", "quadrupole_coupling_size_MHz": 11.8, "highest_NQR_line_MHz": 1.93}, "O": {"Vzz_1e21_V_per_m2": 11.6, "asymmetry": 0.61, "isotope": "17O", "quadrupole_coupling_size_MHz": 7.2, "highest_NQR_line_MHz": 2.03}, "N1": {"Vzz_1e21_V_per_m2": -8.18, "asymmetry": 0.05, "Vzz_axis": "at 84° to its shortest bond (to Ge)", "isotope": "14N", "quadrupole_coupling_size_MHz": 4.04, "highest_NQR_line_MHz": 3.08}, "N2": {"Vzz_1e21_V_per_m2": -8.56, "asymmetry": 0.06, "Vzz_axis": "at 88° to its shortest bond (to Ge)", "isotope": "14N", "quadrupole_coupling_size_MHz": 4.23, "highest_NQR_line_MHz": 3.23}}}, "ground_state": {"method": "r²SCAN", "program": "dft", "energy_above_hull_meV_per_atom": 34, "magnetic_order": "none"}, "notes_on_the_results": {"notes": ["By Löwdin's projections, N1's p orbital along the axis of Vzz holds 1.73 electrons, and the two across it 1.37 each on average; N2's p orbital along the axis of Vzz holds 1.74 electrons, and the two across it 1.37 each on average. These counts move charge from anions to cations, so they compare only between sites with like neighbours, and to about 0.03 electron. In our tests such counts followed large changes of a gradient, but not always those of about 10%.", "The remaining notes are on the crystal's structure and ground state.", "The crystal's relaxation moved far from the starting structure.", "Another structure of this formula, a measured one (COD 1001224) in space group Cmc2_1 too but with its atoms arranged differently, lies 30 meV per atom below the crystal."]}, "run_times": {"this_property": ["r²SCAN single point with electric field gradients (10 atoms, 336 k-points): 11 s on 4 vCPUs (AMD EPYC).", "r²SCAN single point (10 atoms, 336 k-points): 13 s on 4 vCPUs (AMD EPYC).", "Together these used 96 vCPU-seconds."]}}